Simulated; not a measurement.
{"formula": "Cs2SiH5F", "space_group": "I4mm", "property": "elastic stiffness", "method": {"name": "r²SCAN, from the stresses under strains of about 1% with the atoms relaxed, at 0 K", "program": "dft", "known_error": "In our tests of r²SCAN on semiconductors and insulators without moments, the bulk modulus was typically 6% from the measured one (167 crystals), and the shear modulus 4%, mostly too high (57)."}, "notes": ["The constants are the independent ones, in Voigt's notation, with x along a and y in the plane of a and b.", "The first three moduli are a polycrystal's, as Hill's means of Reuss's and Voigt's bounds, and they give the sound speeds and the Debye temperature. The hydrostatic bulk modulus is a single crystal's, in the limit of zero pressure. The minimum conductivity is Cahill's estimate of what vibrations alone would carry in the same solid fully disordered, at high temperature, and isn't the crystal's.", "An elastically stable crystal can still have unstable vibrations.", "The remaining notes are on the crystal's structure and ground state.", "The gap in r²SCAN is typically 20 to 30% too narrow, by our tests."], "values": {"bulk_modulus_GPa": 17.5, "shear_modulus_GPa": 8.1, "young_modulus_GPa": 21.0, "poisson_ratio": 0.3, "elastically_stable": true, "elastic_constants_GPa": {"C11": 31.7, "C12": 12.7, "C13": 11.6, "C33": 24.1, "C44": 7.9, "C66": 7.6}, "density_g_per_cm3": 3.3, "hydrostatic_bulk_modulus_GPa": 17.4, "bulk_modulus_bounds_GPa": [17.4, 17.7], "shear_modulus_bounds_GPa": [8.0, 8.1], "universal_anisotropy_index": 0.1, "bulk_over_shear_modulus": 2.18, "young_moduli_along_x_y_z_GPa": [24.2, 24.2, 18.0], "linear_compressibilities_along_x_y_z_per_TPa": [15.6, 15.6, 26.5], "longitudinal_sound_speed_km_per_s": 2.93, "transverse_sound_speed_km_per_s": 1.56, "mean_sound_speed_km_per_s": 1.74, "debye_temperature_K": 199, "minimum_lattice_thermal_conductivity_W_per_m_K": 0.49}, "structure": {"cell": {"a": 6.086, "c": 8.633}, "sites": [["Cs", "4b", 0, 0.5, 0], ["Si", "2a", 0, 0, 0.2408], ["H", "2a", 0, 0, 0.0573], ["H", "8c", 0.1847, 0.1847, 0.243], ["F", "2a", 0, 0, 0.4472]], "relaxed_in": "r²SCAN", "starting_structure": "a calculated one from the Alexandria database"}, "ground_state": {"method": "r²SCAN", "program": "dft", "energy_above_hull_meV_per_atom": 0, "magnetic_order": "none"}, "run_times": {"this_property": ["r²SCAN relaxation in a fixed cell for the elastic constants, 2 runs (9 atoms, 5×5×5 k-mesh, 4 steps): 5 to 8 s each on 16 vCPUs.", "r²SCAN relaxation in a fixed cell for the elastic constants, 3 runs (9 atoms, 5×5×5 k-mesh): from 13 s (3 steps) to 21 s (5 steps) on 4 vCPUs (Intel Xeon), summing to 51 s.", "Together these used 6.9 vCPU-minutes."]}}